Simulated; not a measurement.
{"formula": "La3Zn3Si2", "space_group": "Cmcm", "property": "electric field gradients and quadrupole couplings", "method": {"name": "r²SCAN", "program": "dft", "known_error": "In our tests on 74 crystals, 83 quadrupole couplings of various elements lay typically 10% from the measured ones, and within 25% four times in five, though small ones can be far off."}, "notes": ["The gradients are for atoms at rest. Vzz is the tensor's principal value of largest size. A coupling is the size of eQVzz/h, for the isotope's tabulated quadrupole moment Q (Stone, IAEA, INDC(NDS)-0833, 2021). A site's number counts its element's sites in the structure's order."], "caution": "Some of these results are doubtful; see the notes after them.", "structure": {"cell": {"a": 4.199, "b": 11.594, "c": 15.804}, "sites": [["La", "4c", 0, 0.0522, 0.25], ["La", "8f", 0, 0.349, 0.0916], ["Zn", "4c", 0, 0.772, 0.25], ["Zn", "8f", 0, 0.0749, 0.0528], ["Si", "8f", 0, 0.3552, 0.6164]], "relaxed_in": "r²SCAN", "starting_structure": "a calculated one from the Alexandria database"}, "values": {"sites": {"La1": {"Vzz_1e21_V_per_m2": 3.98, "asymmetry": 0.01, "Vzz_axis": "along b (towards a neighbouring Zn)", "isotope": "139La", "quadrupole_coupling_size_MHz": 19.8, "highest_NQR_line_MHz": 4.25}, "La2": {"Vzz_1e21_V_per_m2": 4.86, "asymmetry": 0.28, "Vzz_axis": "at 81° to its shortest bond (to Si)", "isotope": "139La", "quadrupole_coupling_size_MHz": 24.2, "highest_NQR_line_MHz": 5.15}, "Zn1": {"Vzz_1e21_V_per_m2": 4.58, "asymmetry": 0.2, "isotope": "67Zn", "quadrupole_coupling_size_MHz": 13.5, "highest_NQR_line_MHz": 4.02}, "Zn2": {"Vzz_1e21_V_per_m2": 3.89, "asymmetry": 0.62, "isotope": "67Zn", "quadrupole_coupling_size_MHz": 11.5, "highest_NQR_line_MHz": 3.23}, "Si": {"Vzz_1e21_V_per_m2": 1.64, "asymmetry": 0.88}}}, "ground_state": {"method": "r²SCAN", "program": "dft", "energy_above_hull_meV_per_atom": 41, "magnetic_order": "none"}, "notes_on_the_results": {"notes": ["At Zn1, Zn2 and Si, a coarser mesh of k-points may change the gradient by up to a quarter, or by 0.04 × 10²¹ V/m² where it is small.", "Where the asymmetry is near 1, Vzz's sign and axis say little."]}, "run_times": {"this_property": ["r²SCAN single point with electric field gradients, 2 runs (16 atoms): 16 s (288 k-points) and 22 s (480 k-points) on 16 vCPUs (AMD EPYC)."]}}